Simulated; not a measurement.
{"formula": "CeRhSi2", "space_group": "Cmcm", "property": "orbital make-up of the electronic states", "method": {"name": "r²SCAN, with Löwdin's projections of the states", "program": "our DFT code", "known_error": "In our tests on 61 crystals, our DFT code and VASP agreed within 0.05 eV on a centre and 1 point on a share nine times in ten, but another choice of orbitals often changes a share by 10 to 60% of itself, and typically moves a centre by 0.1 eV, or by 0.3 for an early metal's d and 0.7 for a metal's p."}, "notes": ["Our DFT code projects the states on free atoms' orbitals, made orthogonal by Löwdin's method, and our own script averages over energy, so counts and shares are approximate.", "A shell's centre is the mean energy of the middle 80% of its filled states, over all its element's atoms, and its marks are the means around their 10% and 90% points. Its count includes its share of the bonds, so a formally empty shell has one too.", "Energies are from the Fermi level, and states are counted down to −12 eV, or −17 for Ce 5d and Si 3p. A shell may have gaps between its marks, so its centre is a mean and needn't be a level. Weight in a distant band can pull a mark far out, and the centre too.", "Densities of states are of both spins, and are converged to about 5%, except beside narrow peaks and in dips. Those at the Fermi level are averaged over about 0.1 eV, so beside a steep edge they take in its tail.", "The rest of the states lies in shells that aren't named, such as most elements' outer s, or in no orbital, as between the atoms. Most metals' empty p shells aren't projected on, so their neighbours' counts and shares take in part of that weight.", "The d shell of Ce is wide enough to take in part of the neighbours' states, so its weight in the filled states and at the Fermi level can be too high.", "These states are calculated without spin–orbit coupling, which would split Ce 4f.", "The remaining notes are on the crystal's structure and ground state.", "r²SCAN leaves the 4f electron of trivalent Ce at the Fermi level, which can make an insulator a metal. A partly filled 4f shell has several states in r²SCAN, and a calculation can end in one that is up to 0.1 eV per atom above the lowest.", "r²SCAN can give a metal moments that are too large, or that the real one lacks, and can choose the wrong order."], "caution": "The crystal's structure or ground state is in some doubt; see the notes after the results.", "structure": {"cell": {"a": 4.236, "b": 16.81, "c": 4.162}, "sites": [["Ce", "4c", 0, 0.1061, 0.25], ["Rh", "4c", 0, 0.3209, 0.25], ["Si", "4c", 0, 0.4615, 0.25], ["Si", "4c", 0, 0.7506, 0.25]], "relaxed_in": "r²SCAN", "starting_structure": "a calculated one from the Materials Project"}, "values": {"filled_shells": {"Ce 5d": {"electrons_per_atom": 2.3, "centre_eV": -2.58, "lower_mark_eV": -7.8, "upper_mark_eV": -0.4}, "Ce 4f": {"electrons_per_atom": 1.1, "centre_eV": -0.43, "lower_mark_eV": -2.2, "upper_mark_eV": -0.1}, "Rh 4d": {"electrons_per_atom": 8.4, "centre_eV": -3.18, "lower_mark_eV": -5.4, "upper_mark_eV": -1.3}, "Si 3p": {"electrons_per_atom": 2.7, "centre_eV": -3.25, "lower_mark_eV": -6.6, "upper_mark_eV": -0.7}}, "states_at_the_fermi_level_per_eV_per_atom": 0.91, "mean_states_per_eV_per_atom_in_ranges_from_the_fermi_level": {"−1.5 to 0 eV": 0.74, "−0.3 to 0 eV": 0.92, "0 to 0.3 eV": 0.81, "0 to 1.5 eV": 2.13}, "shares_at_the_fermi_level_percent": {"Ce 4f": 55, "Ce 5d": 16, "Si 3p": 14, "Rh 4d": 10, "the rest": 5}, "states_at_the_fermi_level_per_eV_per_atom_of_its_element": {"Ce 5d": 0.59, "Ce 4f": 1.99, "Rh 4d": 0.35, "Si 3p": 0.26}}, "ground_state": {"method": "r²SCAN", "program": "our DFT code", "energy_above_hull_meV_per_atom": 14, "magnetic_order": "antiferromagnetic"}, "notes_on_the_results": {"notes": ["Within 1.5 eV of the Fermi level the density of states, per eV and atom and averaged over about 0.1 eV, is highest (5.34) at +1.35 eV. It stays above half of that from +1.12 to +1.48 eV. Within 1.5 eV of the Fermi level it is lowest (0.63) at the lower end of that range.", "The remaining notes are on the crystal's structure and ground state.", "Learned potentials relaxed some other structures of this formula and put them higher, and DFT didn't calculate them, so one may still be lower.", "In its magnetic order, a distortion strains the crystal by up to 0.2%, which is averaged out in the structure that is given."]}, "run_times": {"this_property": ["Our DFT code, r²SCAN single point with density of states (16 atoms, 405 k-points, 2,048-point k-mesh for the density of states, spin-polarised): 5.9 min on 16 vCPUs (AMD EPYC)."]}}